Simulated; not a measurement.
{"material": "amorphous Si₁O₀.₄₄N₁.₀₄ on monolayer WSe₂", "family": "amorphous insulators on monolayer channels", "design": {"channel": "WSe2", "host": "Si", "guest": null, "share": 0.1, "nitrogen": 0.7}, "what": "one periodic stack of amorphous Si₁O₀.₄₄N₁.₀₄ and monolayer WSe₂, with two interfaces", "formula": "W12H8N66O29Se24Si62", "method": "A stack is periodic, with one perfect trigonal prismatic sheet of 12 formula units between the two faces of a film of the insulator. The film was melted and quenched alone by the learned potential PET-MAD, with every mass set to 25 u, and four hydrogens on each face, which extra anions balance (two H₂O in an oxide). Restraints kept it within 21 Å, the anions apart, and each hydrogen on an anion near its face. That potential, with D3's dispersion, laid the sheet on the film and set the stack's height. Then r²SCAN+rVV10 relaxed its atoms for up to about eight steps at Γ, and r²SCAN at one other k-point lined up the sheet and the film's middle by the potentials at their atoms. The insulator's edges are medians over 5 cells of the glass alone, which PET-MAD quenched and r²SCAN relaxed. They are from PBE0 with 1/ε∞ of exact exchange, in one snapshot of PET-MAD's zero-point and 300 K vibrations. The sheet is cut from the 2H crystal, as r²SCAN+rVV10 relaxes that. Its edges are the free sheet's in HSE06, each moved as spin–orbit coupling moves r²SCAN's. The code is our DFT code, but for the crystal, the spin–orbit shifts and the glass's ε∞, which are VASP's.", "check_against_measurements": {"summary": "This method failed its check, against 20 barriers for holes by photoemission on MoS₂ and WS₂ of one or more layers. A change of insulator was 1.31 eV off (root mean square), where 0.5 was allowed and predicting no change gives 1.28. The values were 1.0 eV off, and the worst, one each of TiO₂ and ZnO, 2.5 eV. Three changes of channel on silica were 0.95 eV off, against 0.57. Six conduction edges by internal photoemission were from 0.4 eV too low to 1.4 eV too high. These figures are from before hydrogen was tethered to the anions in the melt. The channel's gap, which the barrier for electrons subtracts, is unchecked, as are the density, the permittivity and the bonds.", "properties": {}}, "caveats": ["The barriers rest on the dipoles of the film's faces, which the potential and the assumed amount of hydrogen set, and the standard errors leave that out. The potential feels no long-range field, and nothing keeps a film unpolarised. So a stack's barriers are for the film's middle, between faces whose own can differ by 2 eV. An insulator that is grown on a sheet may meet it quite differently, and its screening of the sheet's gap isn't included.", "A stack has a gap if r²SCAN gives it over 0.3 eV at its one k-point. The others are averaged in, and the mean is unsound if they are the majority.", "By our own rule, a cell is partly crystallised if its cations' strongest Bragg peak is over half a perfect crystal's. Glassy ones have 0.15 to 0.4 of it, and some lie between.", "The hybrid's gaps of these glasses can miss those of real films by about 2 eV either way. Silica's is 9.9 eV against a measured 8.9 (Afanas'ev and Stesmans, 2000).", "The quick quench leaves defects in some films, such as molecules of water, or silicon with under four anions."], "this_stack": {"electron_barrier_ev": 1.339, "hole_barrier_ev": 2.687, "r2scan_gap_at_one_k_point_ev": 2.276}, "mean_of_all_stacks": {"electron_barrier_ev": 1.831, "hole_barrier_ev": 2.195, "percent_with_a_gap": 56.25}, "partly_crystallised": false, "strongest_bragg_peak_of_the_cations": 0.15, "closest_pair_across_without_hydrogen": {"atoms": "Se–O", "angstrom": 2.87}, "hydrogens_on_no_anion": 0, "oxygens_with_two_or_more_hydrogens": 0, "silicons_with_under_four_anions": 4, "quench_ps": 13.8, "structure_from_learned_potential": {"lattice_angstrom": [[11.424, 0.0, 0.0], [-5.712, 9.894, 0.0], [0.0, 0.0, 26.663]], "sites_fractional": [["W", 0.1797, 0.6697, 0.0568], ["Se", 0.8454, 0.3346, 0.9959], ["Se", 0.8455, 0.338, 0.1209], ["W", 0.3449, 0.0025, 0.0579], ["Se", 0.0113, 0.6691, 0.9945], ["Se", 0.0129, 0.6706, 0.1171], ["W", 0.1772, 0.1692, 0.0577], ["Se", 0.8435, 0.8366, 0.9951], ["Se", 0.8458, 0.836, 0.12], ["W", 0.3442, 0.5028, 0.0585], ["Se", 0.011, 0.1698, 0.9954], ["Se", 0.0119, 0.1696, 0.1208], ["W", 0.5121, 0.8368, 0.058], ["Se", 0.1782, 0.5012, 0.9954], ["Se", 0.178, 0.5039, 0.1205], ["W", 0.5111, 0.3358, 0.0583], ["Se", 0.1797, 0.0042, 0.9949], ["Se", 0.1773, 0.0022, 0.1198], ["W", 0.6783, 0.6699, 0.058], ["Se", 0.3449, 0.3373, 0.9963], ["Se", 0.3435, 0.335, 0.1202], ["W", 0.8455, 0.0035, 0.0582], ["Se", 0.511, 0.6692, 0.9959], ["Se", 0.5118, 0.6697, 0.1204], ["W", 0.6796, 0.1699, 0.0588], ["Se", 0.3468, 0.8373, 0.995], ["Se", 0.3444, 0.8353, 0.12], ["W", 0.8441, 0.5017, 0.0571], ["Se", 0.5138, 0.1697, 0.9966], ["Se", 0.511, 0.1693, 0.1207], ["W", 0.0116, 0.8376, 0.0566], ["Se", 0.6765, 0.5024, 0.9956], ["Se", 0.6786, 0.5031, 0.1201], ["W", 0.0114, 0.3358, 0.0584], ["Se", 0.6793, 0.0042, 0.9961], ["Se", 0.6785, 0.0024, 0.1209], ["N", 0.5648, 0.4308, 0.8284], ["N", 0.7832, 0.4657, 0.4004], ["N", 0.5436, 0.8377, 0.4246], ["Si", 0.7549, 0.2852, 0.8403], ["N", 0.1149, 0.1245, 0.524], ["O", 0.164, 0.9443, 0.7981], ["N", 0.3684, 0.4596, 0.5908], ["Si", 0.2492, 0.6506, 0.3171], ["N", 0.0876, 0.5256, 0.2973], ["Si", 0.723, 0.4964, 0.6133], ["Si", 0.8451, 0.6791, 0.2734], ["O", 0.0686, 0.9884, 0.3525], ["N", 0.8195, 0.4324, 0.798], ["O", 0.1539, 0.5441, 0.4516], ["N", 0.196, 0.3509, 0.6946], ["N", 0.8581, 0.9878, 0.851], ["O", 0.7501, 0.8184, 0.477], ["N", 0.6011, 0.0353, 0.3457], ["Si", 0.8929, 0.1947, 0.4085], ["N", 0.2532, 0.6136, 0.5467], ["O", 0.991, 0.5475, 0.5222], ["Si", 0.8797, 0.3861, 0.6753], ["Si", 0.5931, 0.7866, 0.4787], ["O", 0.1779, 0.9827, 0.4371], ["Si", 0.2173, 0.0466, 0.3819], ["N", 0.5775, 0.1781, 0.833], ["Si", 0.1884, 0.2967, 0.3893], ["Si", 0.5468, 0.2584, 0.5421], ["N", 0.9042, 0.9072, 0.6127], ["N", 0.0047, 0.958, 0.7175], ["Si", 0.1267, 0.253, 0.4923], ["Si", 0.8736, 0.9904, 0.7138], ["O", 0.4653, 0.7128, 0.5909], ["N", 0.4322, 0.641, 0.8221], ["N", 0.7657, 0.5857, 0.4874], ["N", 0.7649, 0.2152, 0.4369], ["O", 0.2156, 0.7654, 0.2799], ["N", 0.9923, 0.7867, 0.4954], ["Si", 0.0176, 0.3556, 0.3118], ["Si", 0.5359, 0.4806, 0.2655], ["Si", 0.3802, 0.6891, 0.6944], ["N", 0.6146, 0.3069, 0.4833], ["N", 0.6392, 0.5876, 0.7572], ["N", 0.9704, 0.3505, 0.6326], ["O", 0.498, 0.0488, 0.4509], ["O", 0.9457, 0.2741, 0.26], ["O", 0.7587, 0.2415, 0.7053], ["N", 0.3142, 0.9998, 0.3482], ["Si", 0.4939, 0.5259, 0.8017], ["O", 0.4791, 0.4772, 0.2136], ["N", 0.6028, 0.1381, 0.5437], ["Si", 0.5587, 0.9778, 0.5658], ["N", 0.3302, 0.4247, 0.7817], ["Si", 0.2593, 0.5312, 0.7918], ["N", 0.2335, 0.837, 0.7198], ["N", 0.599, 0.9491, 0.8025], ["Si", 0.6751, 0.4546, 0.7788], ["Si", 0.0521, 0.2688, 0.6596], ["Si", 0.3344, 0.1663, 0.6713], ["Si", 0.3995, 0.9624, 0.7025], ["O", 0.4035, 0.8963, 0.5905], ["N", 0.4669, 0.6029, 0.6849], ["Si", 0.9086, 0.6281, 0.5224], ["N", 0.4481, 0.4194, 0.3188], ["N", 0.2846, 0.7137, 0.3719], ["N", 0.2546, 0.6643, 0.6504], ["Si", 0.6728, 0.4522, 0.4497], ["Si", 0.1909, 0.6835, 0.4213], ["O", 0.8774, 0.1293, 0.5635], ["Si", 0.499, 0.0217, 0.8067], ["Si", 0.8741, 0.7474, 0.6205], ["N", 0.3538, 0.8636, 0.825], ["O", 0.6933, 0.551, 0.2775], ["N", 0.1481, 0.9529, 0.2631], ["Si", 0.05, 0.9514, 0.6548], ["Si", 0.635, 0.1711, 0.4776], ["Si", 0.6256, 0.2597, 0.6912], ["O", 0.1112, 0.2609, 0.6053], ["Si", 0.9049, 0.6295, 0.384], ["N", 0.9966, 0.5232, 0.7132], ["O", 0.0742, 0.6818, 0.7947], ["O", 0.7218, 0.6329, 0.6524], ["O", 0.2906, 0.3679, 0.4841], ["Si", 0.1139, 0.5175, 0.5099], ["N", 0.8943, 0.2988, 0.359], ["Si", 0.5503, 0.2966, 0.8653], ["Si", 0.9975, 0.2839, 0.576], ["Si", 0.4337, 0.3552, 0.5903], ["Si", 0.0121, 0.9152, 0.2998], ["Si", 0.3505, 0.441, 0.6579], ["Si", 0.1302, 0.04, 0.7627], ["Si", 0.8423, 0.7486, 0.4638], ["Si", 0.4768, 0.8064, 0.8356], ["N", 0.9411, 0.6375, 0.2339], ["N", 0.481, 0.8672, 0.6923], ["N", 0.5317, 0.4448, 0.4231], ["Si", 0.3274, 0.4674, 0.3316], ["Si", 0.622, 0.895, 0.6662], ["O", 0.2234, 0.9592, 0.5365], ["N", 0.0927, 0.4532, 0.806], ["Si", 0.6472, 0.9645, 0.3862], ["N", 0.3203, 0.4661, 0.396], ["O", 0.3531, 0.5981, 0.298], ["Si", 0.8474, 0.023, 0.6083], ["N", 0.8254, 0.1808, 0.8427], ["Si", 0.4124, 0.4808, 0.4486], ["N", 0.383, 0.2129, 0.5563], ["O", 0.0433, 0.6695, 0.4124], ["N", 0.7154, 0.8421, 0.6982], ["Si", 0.2151, 0.0904, 0.558], ["N", 0.1543, 0.336, 0.3295], ["Si", 0.4666, 0.3313, 0.3718], ["Si", 0.3278, 0.7299, 0.5939], ["N", 0.5457, 0.8872, 0.5127], ["N", 0.9466, 0.6719, 0.3226], ["O", 0.8088, 0.0288, 0.3949], ["N", 0.2913, 0.2188, 0.3848], ["N", 0.0589, 0.3512, 0.5201], ["N", 0.4804, 0.6156, 0.4927], ["N", 0.6722, 0.9667, 0.611], ["N", 0.7418, 0.3945, 0.652], ["N", 0.9166, 0.1033, 0.6653], ["O", 0.5975, 0.3369, 0.7367], ["O", 0.4547, 0.0492, 0.7532], ["N", 0.269, 0.8145, 0.4653], ["Si", 0.2104, 0.8292, 0.7875], ["O", 0.8546, 0.0709, 0.7587], ["O", 0.5843, 0.8726, 0.8865], ["N", 0.0533, 0.2293, 0.43], ["N", 0.2724, 0.6338, 0.7422], ["N", 0.0976, 0.1633, 0.7908], ["N", 0.4, 0.2313, 0.8953], ["Si", 0.7493, 0.3061, 0.3825], ["Si", 0.2793, 0.9399, 0.2878], ["Si", 0.2255, 0.283, 0.7506], ["N", 0.4151, 0.3338, 0.6549], ["N", 0.8617, 0.8333, 0.2754], ["N", 0.5693, 0.2517, 0.3599], ["N", 0.4639, 0.1216, 0.6683], ["Si", 0.1658, 0.8854, 0.4831], ["O", 0.8535, 0.734, 0.4034], ["N", 0.4409, 0.0444, 0.2708], ["N", 0.5972, 0.411, 0.5742], ["Si", 0.4436, 0.8906, 0.4624], ["O", 0.0121, 0.7915, 0.6518], ["Si", 0.3916, 0.5857, 0.5499], ["Si", 0.7121, 0.9965, 0.8519], ["N", 0.8568, 0.6229, 0.5832], ["N", 0.269, 0.1632, 0.7306], ["Si", 0.9358, 0.1292, 0.8122], ["Si", 0.1605, 0.6588, 0.703], ["Si", 0.0395, 0.6371, 0.2806], ["N", 0.7086, 0.3483, 0.8927], ["Si", 0.636, 0.6618, 0.7019], ["Si", 0.4912, 0.0864, 0.3344], ["N", 0.1991, 0.0674, 0.6293], ["Si", 0.9956, 0.5144, 0.7823], ["H", 0.1226, 0.9263, 0.2267], ["H", 0.8732, 0.1828, 0.2648], ["H", 0.9459, 0.6311, 0.1963], ["H", 0.4984, 0.0361, 0.244], ["H", 0.8637, 0.9028, 0.8471], ["H", 0.7686, 0.4456, 0.9034], ["H", 0.3303, 0.2516, 0.881], ["H", 0.3557, 0.139, 0.9113]]}, "structure_after_r2scan": {"lattice_angstrom": [[11.424, 0.0, 0.0], [-5.712, 9.894, 0.0], [0.0, 0.0, 26.663]], "sites_fractional": [["W", 0.2248, 0.6894, 0.0579], ["Se", 0.8901, 0.3559, 0.9957], ["Se", 0.8901, 0.3569, 0.1214], ["W", 0.3895, 0.0219, 0.0587], ["Se", 0.0566, 0.689, 0.9954], ["Se", 0.0587, 0.6904, 0.1192], ["W", 0.2227, 0.1896, 0.0581], ["Se", 0.8885, 0.856, 0.9956], ["Se", 0.8901, 0.8566, 0.1213], ["W", 0.3902, 0.5235, 0.0593], ["Se", 0.056, 0.19, 0.9956], ["Se", 0.0567, 0.1899, 0.1211], ["W", 0.557, 0.8565, 0.0584], ["Se", 0.224, 0.5223, 0.9957], ["Se", 0.2232, 0.5231, 0.1216], ["W", 0.5551, 0.3551, 0.0586], ["Se", 0.2227, 0.0221, 0.9959], ["Se", 0.2222, 0.0226, 0.1208], ["W", 0.7226, 0.6903, 0.0589], ["Se", 0.3898, 0.3585, 0.9964], ["Se", 0.3881, 0.3544, 0.1211], ["W", 0.8901, 0.0231, 0.0584], ["Se", 0.5561, 0.6895, 0.996], ["Se", 0.5565, 0.6905, 0.1218], ["W", 0.7236, 0.1901, 0.0587], ["Se", 0.3908, 0.8566, 0.9955], ["Se", 0.3901, 0.8556, 0.1212], ["W", 0.8892, 0.522, 0.0581], ["Se", 0.5559, 0.1881, 0.9964], ["Se", 0.5561, 0.1891, 0.1214], ["W", 0.0555, 0.8562, 0.0579], ["Se", 0.7218, 0.5235, 0.9964], ["Se", 0.722, 0.5223, 0.1211], ["W", 0.0566, 0.3567, 0.0586], ["Se", 0.7237, 0.0237, 0.9958], ["Se", 0.7236, 0.0232, 0.1212], ["N", 0.5584, 0.4284, 0.8292], ["N", 0.7701, 0.4569, 0.4009], ["N", 0.5321, 0.8337, 0.4236], ["Si", 0.7486, 0.2823, 0.8409], ["N", 0.1043, 0.1196, 0.5241], ["O", 0.1558, 0.9407, 0.7987], ["N", 0.3598, 0.4565, 0.5906], ["Si", 0.2367, 0.6457, 0.3165], ["N", 0.0768, 0.5189, 0.2965], ["Si", 0.7134, 0.4929, 0.6134], ["Si", 0.8337, 0.6726, 0.273], ["O", 0.0588, 0.9866, 0.3502], ["N", 0.8125, 0.4286, 0.798], ["O", 0.1433, 0.5399, 0.4511], ["N", 0.1862, 0.3456, 0.695], ["N", 0.8514, 0.9856, 0.8526], ["O", 0.7382, 0.8125, 0.476], ["N", 0.5915, 0.0343, 0.3454], ["Si", 0.8814, 0.1893, 0.4082], ["N", 0.2418, 0.6087, 0.5463], ["O", 0.9786, 0.5415, 0.5221], ["Si", 0.8712, 0.3835, 0.6754], ["Si", 0.5816, 0.7819, 0.4775], ["O", 0.1644, 0.9758, 0.4355], ["Si", 0.2057, 0.0421, 0.3806], ["N", 0.5717, 0.1734, 0.8343], ["Si", 0.1766, 0.2907, 0.3887], ["Si", 0.5366, 0.2528, 0.5423], ["N", 0.8968, 0.9034, 0.6128], ["N", 0.9974, 0.9545, 0.7177], ["Si", 0.1158, 0.2478, 0.4921], ["Si", 0.8664, 0.9868, 0.7144], ["O", 0.4551, 0.7085, 0.5897], ["N", 0.4235, 0.6374, 0.8225], ["N", 0.7538, 0.5801, 0.4871], ["N", 0.7537, 0.2087, 0.4369], ["O", 0.203, 0.7587, 0.279], ["N", 0.9806, 0.7819, 0.4947], ["Si", 0.0052, 0.3489, 0.3113], ["Si", 0.5238, 0.4832, 0.2652], ["Si", 0.3735, 0.6866, 0.6943], ["N", 0.6043, 0.3011, 0.4836], ["N", 0.6312, 0.5834, 0.7572], ["N", 0.9611, 0.3472, 0.6326], ["O", 0.4863, 0.044, 0.4507], ["O", 0.9313, 0.2676, 0.2598], ["O", 0.7515, 0.2394, 0.7056], ["N", 0.3024, 0.9965, 0.3462], ["Si", 0.4866, 0.5221, 0.8023], ["O", 0.463, 0.4921, 0.2157], ["N", 0.5917, 0.1317, 0.5438], ["Si", 0.5485, 0.9711, 0.5656], ["N", 0.3243, 0.4223, 0.7811], ["Si", 0.2531, 0.5285, 0.7918], ["N", 0.2266, 0.8343, 0.7205], ["N", 0.5928, 0.9454, 0.8031], ["Si", 0.6685, 0.4516, 0.7795], ["Si", 0.0425, 0.2643, 0.6598], ["Si", 0.3258, 0.1621, 0.6712], ["Si", 0.3921, 0.9596, 0.7031], ["O", 0.3931, 0.8916, 0.5899], ["N", 0.4596, 0.6001, 0.6843], ["Si", 0.8974, 0.6235, 0.5218], ["N", 0.437, 0.4155, 0.3184], ["N", 0.2719, 0.7116, 0.3711], ["N", 0.2471, 0.662, 0.6506], ["Si", 0.6603, 0.4455, 0.4496], ["Si", 0.1787, 0.6786, 0.4206], ["O", 0.8686, 0.1252, 0.5637], ["Si", 0.4931, 0.0181, 0.807], ["Si", 0.8662, 0.7436, 0.6203], ["N", 0.3469, 0.8603, 0.8247], ["O", 0.681, 0.5451, 0.275], ["N", 0.1371, 0.9485, 0.2608], ["Si", 0.0425, 0.9469, 0.6552], ["Si", 0.6239, 0.1646, 0.4778], ["Si", 0.6174, 0.2565, 0.6919], ["O", 0.1021, 0.2576, 0.6053], ["Si", 0.8912, 0.6195, 0.3836], ["N", 0.9888, 0.5196, 0.7135], ["O", 0.0672, 0.6784, 0.7946], ["O", 0.7131, 0.6295, 0.6522], ["O", 0.2793, 0.3633, 0.4841], ["Si", 0.1029, 0.5132, 0.5093], ["N", 0.8825, 0.2932, 0.3588], ["Si", 0.5428, 0.2918, 0.8659], ["Si", 0.9885, 0.2804, 0.5759], ["Si", 0.424, 0.3512, 0.5903], ["Si", 0.0025, 0.9179, 0.2969], ["Si", 0.3407, 0.4371, 0.6579], ["Si", 0.1228, 0.0366, 0.7632], ["Si", 0.8304, 0.7423, 0.4629], ["Si", 0.4694, 0.8035, 0.8363], ["N", 0.931, 0.6344, 0.2325], ["N", 0.4736, 0.8651, 0.6922], ["N", 0.5196, 0.4386, 0.4229], ["Si", 0.3148, 0.4616, 0.3309], ["Si", 0.6159, 0.8945, 0.6671], ["O", 0.2128, 0.9544, 0.5356], ["N", 0.0861, 0.4503, 0.8058], ["Si", 0.6359, 0.9598, 0.3849], ["N", 0.3084, 0.46, 0.3954], ["O", 0.3412, 0.5937, 0.2984], ["Si", 0.8385, 0.0183, 0.6083], ["N", 0.8185, 0.177, 0.8431], ["Si", 0.4006, 0.4753, 0.448], ["N", 0.373, 0.2082, 0.5566], ["O", 0.0304, 0.6631, 0.4123], ["N", 0.7076, 0.8387, 0.6989], ["Si", 0.2053, 0.0853, 0.5577], ["N", 0.1419, 0.3304, 0.3292], ["Si", 0.4552, 0.3266, 0.3709], ["Si", 0.3177, 0.7253, 0.5936], ["N", 0.5363, 0.8834, 0.5117], ["N", 0.9277, 0.6529, 0.3218], ["O", 0.7976, 0.0238, 0.3936], ["N", 0.2798, 0.2137, 0.3844], ["N", 0.0483, 0.3467, 0.5198], ["N", 0.4686, 0.611, 0.4918], ["N", 0.6625, 0.9598, 0.6105], ["N", 0.7328, 0.3917, 0.6523], ["N", 0.9066, 0.0985, 0.6656], ["O", 0.5895, 0.3331, 0.7375], ["O", 0.4502, 0.0467, 0.7536], ["N", 0.257, 0.8094, 0.4647], ["Si", 0.2028, 0.8264, 0.7879], ["O", 0.8488, 0.0681, 0.7594], ["O", 0.5768, 0.8702, 0.8873], ["N", 0.0419, 0.2241, 0.4299], ["N", 0.2646, 0.629, 0.7418], ["N", 0.0907, 0.1601, 0.7912], ["N", 0.3883, 0.2151, 0.8918], ["Si", 0.7354, 0.2977, 0.382], ["Si", 0.2668, 0.9335, 0.2862], ["Si", 0.2177, 0.2792, 0.751], ["N", 0.4046, 0.3294, 0.6548], ["N", 0.8503, 0.8263, 0.276], ["N", 0.5568, 0.2461, 0.3589], ["N", 0.4559, 0.1187, 0.6689], ["Si", 0.1542, 0.8807, 0.4821], ["O", 0.8399, 0.7251, 0.4027], ["N", 0.4294, 0.0352, 0.2695], ["N", 0.5875, 0.4056, 0.5745], ["Si", 0.432, 0.8857, 0.4616], ["O", 0.0037, 0.7863, 0.6518], ["Si", 0.3808, 0.581, 0.5492], ["Si", 0.7054, 0.9935, 0.8529], ["N", 0.8467, 0.6189, 0.5828], ["N", 0.2603, 0.1592, 0.7306], ["Si", 0.9293, 0.1257, 0.8132], ["Si", 0.1528, 0.6557, 0.7033], ["Si", 0.025, 0.627, 0.2793], ["N", 0.7036, 0.3482, 0.8922], ["Si", 0.6277, 0.6589, 0.7022], ["Si", 0.4794, 0.0817, 0.3327], ["N", 0.1908, 0.0622, 0.6292], ["Si", 0.9878, 0.5107, 0.7826], ["H", 0.1127, 0.9196, 0.2245], ["H", 0.851, 0.1812, 0.2643], ["H", 0.9384, 0.6333, 0.1949], ["H", 0.4862, 0.0268, 0.2424], ["H", 0.8605, 0.9021, 0.8526], ["H", 0.7631, 0.4455, 0.9028], ["H", 0.3321, 0.2598, 0.8961], ["H", 0.3462, 0.1235, 0.9083]]}, "definitions": "The barrier for holes is the channel's valence edge less the insulator's, and that for electrons is the insulator's conduction edge less the channel's. By our own rule, the glass's valence edge passes over one filled level for every 20 anions, which in oxides usually puts it 0.2 to 0.7 eV under the highest, and with nitrogen can put it further. Its conduction edge passes over up to as many empty levels that are spread over fewer than ten atoms.", "run_times": ["r²SCAN and HSE06 on the channel in our DFT code, 2 runs (3 to 12 atoms): 24 to 45 s each on 16 vCPUs (AMD EPYC, Intel Xeon).", "melt, quench and vibrations of the glass with PET-MAD, 6 runs (129 atoms): 2,822 to 3,154 s each on 4 vCPUs (AMD EPYC).", "r²SCAN relaxation of the glass in our DFT code, 5 runs (129 atoms): 83 to 142 s each on 16 vCPUs (AMD EPYC, Intel Xeon).", "levels of the glass in our DFT code, once with HSE06 and twice with dielectric-dependent PBE0, 5 runs (129 atoms): 141 to 441 s each on 16 vCPUs (AMD EPYC, Intel Xeon).", "r²SCAN relaxation of the glass in our DFT code, with no result: 363 s on 16 vCPUs (Intel Xeon).", "melt and quench of the film with PET-MAD, 16 runs (165 atoms): 932 to 2,882 s each on 4 vCPUs (AMD EPYC, Intel Xeon).", "relaxation of the sheet on the film with PET-MAD and D3, 16 runs (201 atoms): 125 to 1,617 s each on 4 vCPUs (AMD EPYC, Intel Xeon).", "r²SCAN+rVV10 relaxation of the stack in our DFT code, 16 runs (201 atoms): 74 to 192 s each on 16 vCPUs (AMD EPYC, Intel Xeon)."]}